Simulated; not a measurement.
{"step": "CH3CH2CH* → CH3CH2C* + H*", "face": "Ni(111)", "about": "Part of a network of reactions for the thermal atomic layer deposition of Ni on itself. The slab was cut from the crystal at rev-vdW-DF2's lattice (a = 3.497 Å), and is 6.1 Å thick, with its lowest 50% of atoms held. It's a magnet in rev-vdW-DF2, with up to 0.7 μB on an atom, and the learned potentials that proposed its structures take no spin. In rev-vdW-DF2's tests of this slab with Cl, CO and an adatom, a finer k-mesh than the energies' moved an energy of adsorption by up to 0.01 eV (0.8%), a wider cell (where the site was the same) by 0.007 eV (0.4%), and more held layers by 0.01 eV (0.6%), where the percentages are of those energies' mean size. r²SCAN+rVV10 makes the clean slab a stronger magnet than rev-vdW-DF2 does (0.81 μB an atom against 0.65), and can stand apart on it: counted from CH₄ and H₂, it puts a C atom 0.48 eV higher, against at most 0.13 on the pure metals without spin.", "method": "Plane-wave PAW DFT in our DFT code. rev-vdW-DF2 made the structures and vibrations, from starts that learned potentials proposed, and r²SCAN+rVV10, optB88-vdW and RPBE are single points on those structures. optB88-vdW is close kin to rev-vdW-DF2, so their agreement shows little, and RPBE has no dispersion, so it binds large fragments too weakly. A star marks what is adsorbed. Each fragment is alone in its cell on a clean face, where a film that grows is crowded and rough. Energies are electronic, with no zero-point energy unless they say so. The slab is Ni64, with its lowest 32 atoms held, in a cell of 0.85 nm² by 22.5 Å, with a dipole correction. Its k-mesh is 2×2 shifted for structures and 3×3 shifted for energies, which are extrapolated from a Gaussian smearing of 0.2 eV. Each energy had a search for lower electronic states. rev-vdW-DF2's also tested for a magnet, and the other methods have spin only where it found one. Wavenumbers are with the slab held still, so by the reduced mass the stretch of a bond to one of its atoms is too low, by up to about half where that atom is much the lighter. Reactants and products are each at their lowest found, and apart, from runs that aren't among those timed here. Atoms count as bonded within 1.22 times the sum of their covalent radii plus 0.1 Å, and hollows of different stacking aren't told apart.", "search": "The learned potential PET-MAD began 18 scans and 40 guesses with the bonds half made, and refined the lowest, which it also tried at 24 other places. Another learned potential climbed from 32 copies of the lowest tops. DFT tried 3 of the lowest paths, and a lower one may exist. Moves between sites and conformers are taken to be faster than the step. One calculator jumped between all these structures, which is the likely cause of any warning on its trajectory's energy.", "known_errors": ["Against 15 barriers of small molecules on Ru, Rh, Ir and NiAl, derived from measurements (three are those of functionals that match molecular beams, one of them RPBE), the mean absolute error was 0.41 eV (46% of the mean size) in rev-vdW-DF2, 0.50 (55%) in r²SCAN+rVV10, 0.35 (39%) in optB88-vdW and 0.16 (18%) in RPBE. On average rev-vdW-DF2 put the 7 from the gas 0.56 eV (77%) too low, the 5 splittings on the surface 0.29 eV (31%) too low and the 3 recombinations 0.28 eV (22%) too high. In rev-vdW-DF2, 29 differences between them of over 0.2 eV (0.87 on average) were 58% off, and 86% had the right sign. So rev-vdW-DF2 missed our pass mark (0.2 eV and 25%, with differences under 50% off and 85% right in sign). RPBE met it. Trends between faces are barely tested. No measured case had a halogen, a precursor or a large ligand, or was on Mo or a silicide.", "A random 162 steps were searched again on PET-MAD alone, about three times as hard and from another seed. In rev-vdW-DF2 its top was over 0.1 eV lower (about 14% of a typical barrier) in 24, and that much higher in 11. Only 10 of the lower ones were converged saddles that lead to the products, and those were at most 0.5 eV lower.", "As a test of the program alone, VASP made r²SCAN+rVV10 single points on the same structures for 1099 steps of smaller fragments without spin. Its barriers differed from our DFT code's by a mean 0.004 eV (0.6% of their mean size), and by at most 0.03."], "outcome": "The top is a saddle that was converged on DFT's forces, with a negative curvature along its mode. DFT relaxations from its two sides gave the structures before and after it. Those could stop at 0.05 eV/Å, so either may be a shelf and no true minimum. The saddle's mode hardly changes the reacting C–H distance, so it's mainly another motion, such as a turn, a slide or an approach to the slab.", "top_above_the_reactants_eV": {"rev-vdW-DF2": 0.15, "r²SCAN+rVV10": 0.22, "optB88-vdW": 0.18, "RPBE": 0.16, "range": "0.07 eV, 39% of their mean size (0.07 eV without RPBE)"}, "reaction_energy_eV": {"rev-vdW-DF2": -0.63, "r²SCAN+rVV10": -0.53, "optB88-vdW": -0.61, "RPBE": -0.57, "range": "0.10 eV, 17% of their mean size (0.10 eV without RPBE)", "signs": "agree"}, "rates": {"about": "By transition-state theory, at kT/h over the highest in free energy of the top and the two sides, with no tunnelling, diffusion or count of equivalent paths. Where two fragments meet, a constant is per site, and is to be multiplied by both coverages. The adsorbate's atoms vibrate harmonically on a rigid slab, with imaginary modes and those under 50 cm⁻¹ raised to that, which understates the entropy of what is loosely bound.", "°C": [200, 300, 400], "forward": {"rev-vdW-DF2_zero_point_change_to_the_top_eV": -0.09, "rev-vdW-DF2_prefactor_over_the_top_at_300_°C_per_s": "5.3e+12", "log10_rate_constant_per_s": {"rev-vdW-DF2": [12.0, 12.2, 12.3], "r²SCAN+rVV10": [11.3, 11.6, 11.8], "optB88-vdW": [11.7, 11.9, 12.1], "RPBE": [11.9, 12.0, 12.2], "range": [0.7, 0.6, 0.5], "range_without_RPBE": [0.7, 0.6, 0.5]}}, "backward": {"rev-vdW-DF2_zero_point_change_to_the_top_eV": -0.02, "rev-vdW-DF2_prefactor_over_the_top_at_300_°C_per_s": "8.6e+12", "log10_rate_constant_per_s": {"rev-vdW-DF2": [4.8, 6.3, 7.3], "r²SCAN+rVV10": [5.1, 6.5, 7.5], "optB88-vdW": [4.6, 6.1, 7.2], "RPBE": [5.3, 6.7, 7.7], "range": [0.7, 0.6, 0.5], "range_without_RPBE": [0.5, 0.4, 0.3]}}}, "in_rev-vdW-DF2": {"apart": {"CH3CH2CH*": "C to 3 Ni; H to 1 Ni", "CH3CH2C*": "C to 3 Ni", "H*": "H to 3 Ni"}, "along_the_path": {"before": {"eV_against_the_top_on_the_structures_mesh": -0.14, "parting_C1–H2_Å": 1.2, "bonded": "C to 3 Ni; H to 1 Ni"}, "top": {"eV_against_the_top_on_the_structures_mesh": 0.0, "parting_C1–H2_Å": 1.27, "bonded": "C to 3 Ni; H to 1 Ni"}, "after": {"eV_against_the_top_on_the_structures_mesh": -0.73, "parting_C1–H2_Å": 2.66, "bonded": "C to 3 Ni; H to 3 Ni"}}, "at_the_top": {"bonds_to_the_slab_Å": {"C1–Ni(s)": [1.88, 1.92, 1.93], "H2–Ni(s)": [1.7]}, "own_bonds_Å": {"C1–H2": 1.27, "C1–C3": 1.51, "C3–H4": 1.1, "C3–H5": 1.11, "C3–C6": 1.53, "C6–H7": 1.1, "C6–H8": 1.1, "C6–H9": 1.1}, "bader_charge_e": -0.31, "bader_charges_e": {"C1": -0.46, "H2": 0.01, "C3": 0.06, "H4": 0.02, "H5": 0.02, "C6": 0.03, "H7": 0.0, "H8": 0.0, "H9": 0.0}, "work_function_eV": {"clean": 5.33, "with_it": 4.69}, "d_band_centre_of_the_bonded_atoms_when_clean_eV": -1.46, "moment_of_the_cell_μB": {"clean": 41.45, "with_it": 40.06}, "largest_move_of_a_slab_atom_Å": 0.1, "wavenumbers_cm-1": "100i 55 90 195 217 242 302 420 533 752 874 945 1016 1064 1106 1218 1264 1355 1404 1435 1440 1529 2908 2936 2949 3001 3015", "structure_Å": "C1 0.00 0.00 1.33; H2 0.17 1.26 1.27; C3 -0.01 -0.36 2.79; H4 -0.35 -1.41 2.89; H5 -0.77 0.26 3.30; C6 1.36 -0.17 3.46; H7 1.30 -0.43 4.53; H8 1.70 0.87 3.37; H9 2.11 -0.82 2.98; Ni(s) 0.01 -1.39 0.06; Ni(s) -1.27 0.74 0.10; Ni(s) 1.28 0.75 0.09"}}, "run_times": ["a search for a fragment's poses with the learned potential PET-MAD (73 atoms): 458 s on 16 vCPUs (AMD EPYC).", "a search for a step's saddles with the learned potential PET-MAD (73 atoms): 705 s on 16 vCPUs (AMD EPYC).", "rev-vdW-DF2 search for a saddle and its ends in our DFT code, with the learned potential PET-MAD choosing the steps, 2 runs (73 atoms): 912 to 2,048 s each on 16 vCPUs (AMD EPYC, Intel Xeon).", "rev-vdW-DF2 relaxation of a slab in our DFT code (64 atoms): 78 s on 16 vCPUs (AMD EPYC).", "rev-vdW-DF2 single point on a slab in our DFT code, with a search for lower electronic states, 3 runs (64 to 73 atoms): 145 to 168 s each on 16 vCPUs (AMD EPYC, Intel Xeon).", "r²SCAN+rVV10 single point on a slab in our DFT code, with a search for lower electronic states, 2 runs (64 to 73 atoms): 550 to 1,187 s each on 16 vCPUs (Intel Xeon).", "optB88-vdW single point on a slab in our DFT code, with a search for lower electronic states, 2 runs (64 to 73 atoms): 158 to 371 s each on 16 vCPUs (AMD EPYC, Intel Xeon).", "RPBE single point on a slab in our DFT code, with a search for lower electronic states, 2 runs (64 to 73 atoms): 194 to 316 s each on 16 vCPUs (AMD EPYC, Intel Xeon).", "searches for saddles and their ends with a learned potential, and not DFT (73 atoms): 18 s on one shared H100.", "rev-vdW-DF2 force constants of an adsorbate by finite differences in our DFT code, 2 runs (73 atoms): 580 to 596 s each on 16 vCPUs (AMD EPYC)."]}